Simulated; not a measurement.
{"material": "amorphous Si₇₁P₂₉ oxide", "family": "silicate glasses and oxynitrides", "design": {"base": "Si", "second": "P", "second_percent": 29, "third": null, "third_percent": 0, "fourth": null, "fourth_percent": 0, "nitrogen": 0}, "nominal_atomic_percent": {"O": 68.2, "P": 9.22, "Si": 22.58}, "method": "One cell of this glass, which learned potentials quenched from the melt and DFT then relaxed. One cell's values scatter about the glass's. Springs kept the hot anions from pairing. So fast a quench leaves more disorder than a real glass has, and the composition may really crystallise or unmix. VASP then calculated the cells in r²SCAN+rVV10 at one k-point, without spin. A cell counts as relaxed if no force is over 0.15 eV/Å. A learned potential proposes how the ions follow a strain or a field, and directions in which it slides are pinned. That can leave one cell's modulus a fifth too high. The moduli are Voigt's averages, an upper bound. Neighbours are counted within 1.32 times the cation's usual distance to its three nearest anions, and their means are over the cations. The mean bond length averages each kind of bond's median. The formation energy is from the elements' crystals and molecules, whose runs had their own cutoff and k-meshes, with no correction. The electrons' responses are plain r²SCAN's. The spectrum is of independent electrons on a finer mesh, with the empty bands raised by HSE06's shift. Tauc's line is fitted where α is 30,000 to 200,000 per cm, and no gap is given where it ends well below the cells' lowest transitions. The index is at 633 nm, from ε∞ in a finite field, with that spectrum's dispersion.", "check_against_measurements": {"summary": "Against measurements on dense films and bulk glasses of oxides and oxynitrides, this method's mean error, and its root-mean-square error in a change, were: density 1% low and 5% (45 cases); Young's modulus 18% low and 21% (29 cases); index 1% high and 3% (34 cases); dielectric constant κ 3% low and 37% (76 cases); Tauc gap 13% low and 23% (31 cases, and 1 with no value). Over amorphous materials of all sorts, they were 1% high and 2% for 50 bond lengths, and 1% high and 13% for 53 coordination numbers. No formation energy or thermal conductivity was compared.", "properties": {"density": {"bar": "met", "least_change_taken_as_resolved": "12%"}, "Young's modulus": {"bar": "missed, with an error in a change of 21% (23% among films), against a bar of 11% and 64% for predicting no change", "least_change_taken_as_resolved": "26%"}, "refractive index": {"bar": "missed, with an error in a change of 4.1% among films, against a bar of 3.5% and 19% for predicting no change", "least_change_taken_as_resolved": "7%"}, "dielectric constant κ": {"bar": "missed, with an error in a change of 37% (45% among films), against a bar of 15% and 90% for predicting no change", "least_change_taken_as_resolved": "57%"}, "Tauc gap": {"bar": "missed, with an error in a change of 23%, against a bar of 9% and 39% for predicting no change", "least_change_taken_as_resolved": "26%"}, "mean bond length": {"bar": "missed, with an error in a change of 2.7% among films, against a bar of 2% and 22% for predicting no change", "least_change_taken_as_resolved": "4%"}, "mean coordination number": {"bar": "missed, with an error in a change of 13% (15% among films), against a bar of 10% and 69% for predicting no change", "least_change_taken_as_resolved": "17%"}}}, "atoms_in_the_cell": {"O": 71, "P": 10, "Si": 23}, "density_g_per_cm3": 2.266, "youngs_modulus_gpa": 58.71, "mean_coordination": 4.03, "mean_bond_length_angstrom": 1.6, "formation_energy_ev_per_atom": -2.704, "static_dielectric_constant": 3.964, "refractive_index": 1.473, "tauc_gap_ev": 7.427, "bulk_modulus_gpa": 35.072, "shear_modulus_gpa": 24.042, "electronic_dielectric_constant": 2.146, "hse06_gap_between_levels_at_gamma_ev": 5.473, "failures": [], "structure_from_the_learned_potential": {"cubic_cell_side_angstrom": 11.486, "positions_angstrom": {"O": [[0.087, 2.9, 3.509], [4.068, 6.311, 7.687], [4.089, 8.078, 0.929], [0.049, 7.04, 10.634], [5.33, 10.347, 1.066], [7.705, 10.978, 6.291], [1.884, 1.893, 8.225], [7.11, 7.482, 5.265], [1.146, 7.415, 1.402], [5.351, 8.802, 3.192], [2.624, 5.866, 2.868], [6.908, 11.249, 3.901], [4.424, 1.416, 1.222], [2.518, 6.426, 11.079], [8.854, 8.078, 8.414], [0.187, 0.138, 7.225], [6.889, 0.841, 8.389], [9.4, 1.561, 0.997], [1.424, 3.705, 10.192], [3.103, 9.979, 2.326], [7.138, 9.798, 8.625], [3.734, 4.935, 5.579], [9.779, 3.532, 10.717], [7.365, 4.914, 4.772], [2.505, 1.256, 10.909], [10.64, 8.615, 3.453], [1.182, 1.881, 5.522], [7.022, 4.895, 2.188], [4.278, 7.61, 5.456], [2.527, 3.278, 0.993], [6.032, 3.962, 7.301], [5.441, 0.344, 5.911], [0.183, 2.759, 0.755], [1.92, 6.754, 6.221], [5.848, 9.472, 5.471], [5.047, 3.877, 3.744], [11.058, 7.086, 7.41], [8.595, 5.954, 6.939], [2.535, 3.371, 3.972], [7.363, 8.118, 10.533], [7.838, 1.663, 10.54], [2.185, 10.993, 9.126], [2.857, 0.253, 6.506], [8.21, 5.478, 11.423], [9.747, 5.702, 9.215], [1.046, 10.599, 3.811], [7.02, 0.922, 1.235], [11.387, 9.81, 9.224], [0.435, 8.921, 5.79], [1.691, 8.073, 3.682], [7.772, 4.083, 9.168], [0.02, 0.86, 9.742], [6.452, 7.444, 8.251], [0.773, 5.107, 0.72], [5.767, 2.75, 9.551], [9.482, 4.096, 1.765], [4.479, 7.643, 9.894], [4.126, 2.477, 5.605], [5.524, 6.466, 3.677], [1.968, 0.82, 1.982], [8.614, 10.855, 11.397], [2.266, 8.956, 10.619], [5.62, 0.512, 10.558], [0.758, 4.354, 5.601], [0.088, 6.201, 3.236], [3.502, 0.387, 4.025], [5.594, 5.238, 9.489], [9.489, 6.57, 4.698], [1.782, 8.513, 8.06], [9.146, 6.674, 2.133], [9.337, 11.327, 8.378]], "P": [[8.3, 0.711, 0.357], [3.832, 3.7, 4.697], [6.485, 10.831, 5.232], [6.53, 1.422, 9.742], [1.038, 6.546, 0.082], [7.469, 8.331, 9.101], [1.272, 3.712, 0.155], [6.297, 4.084, 8.718], [0.906, 3.227, 4.677], [1.494, 6.771, 2.861]], "Si": [[2.843, 1.662, 0.939], [1.486, 1.066, 6.872], [3.368, 7.842, 11.018], [9.619, 6.684, 7.954], [1.52, 9.526, 9.286], [4.497, 9.256, 1.953], [10.931, 11.266, 8.644], [10.079, 3.03, 0.739], [8.089, 6.222, 5.425], [5.118, 6.682, 8.805], [2.375, 11.19, 3.08], [3.962, 0.832, 5.496], [5.644, 7.925, 4.575], [8.438, 5.332, 1.538], [5.55, 0.379, 0.763], [7.85, 11.039, 7.88], [8.902, 4.76, 10.162], [10.161, 7.048, 3.346], [6.234, 5.07, 3.602], [0.908, 7.809, 6.885], [3.49, 6.446, 6.184], [0.522, 9.118, 4.196], [1.66, 1.003, 9.567]]}}, "structure_relaxed_by_dft": {"cubic_cell_side_angstrom": 11.529, "positions_angstrom": {"O": [[0.16, 2.86, 3.484], [4.117, 6.351, 7.677], [4.074, 8.101, 0.918], [0.011, 7.015, 10.748], [5.319, 10.364, 1.023], [7.672, 10.951, 6.35], [1.901, 1.906, 8.289], [7.111, 7.517, 5.286], [1.18, 7.405, 1.429], [5.403, 8.815, 3.161], [2.606, 5.87, 2.947], [6.913, 11.287, 3.955], [4.448, 1.4, 1.218], [2.503, 6.451, 11.11], [8.881, 8.114, 8.452], [0.195, 0.177, 7.258], [6.937, 0.837, 8.445], [9.389, 1.603, 0.985], [1.448, 3.716, 10.262], [3.139, 9.996, 2.369], [7.189, 9.838, 8.728], [3.749, 4.938, 5.6], [9.822, 3.553, 10.75], [7.391, 4.952, 4.8], [2.502, 1.237, 10.965], [10.68, 8.652, 3.491], [1.181, 1.998, 5.604], [7.078, 4.894, 2.209], [4.271, 7.613, 5.416], [2.529, 3.253, 1.017], [6.109, 4.028, 7.31], [5.434, 0.312, 5.956], [0.18, 2.755, 0.746], [1.931, 6.772, 6.26], [5.818, 9.496, 5.464], [5.083, 3.895, 3.77], [11.095, 7.12, 7.449], [8.62, 6.006, 6.967], [2.589, 3.357, 3.984], [7.406, 8.096, 10.576], [7.807, 1.748, 10.607], [2.195, 11.029, 9.163], [2.847, 0.304, 6.533], [8.251, 5.49, 11.477], [9.764, 5.734, 9.246], [1.076, 10.621, 3.846], [7.058, 0.846, 1.217], [11.429, 9.858, 9.236], [0.447, 8.944, 5.824], [1.68, 8.088, 3.708], [7.784, 4.114, 9.234], [0.025, 0.853, 9.782], [6.476, 7.5, 8.293], [0.816, 5.098, 0.753], [5.781, 2.773, 9.522], [9.551, 4.127, 1.762], [4.466, 7.661, 9.914], [4.177, 2.487, 5.62], [5.558, 6.48, 3.667], [1.994, 0.787, 1.994], [8.69, 10.981, 11.303], [2.252, 8.978, 10.649], [5.632, 0.54, 10.583], [0.771, 4.459, 5.479], [0.067, 6.238, 3.247], [3.512, 0.393, 4.054], [5.613, 5.27, 9.501], [9.504, 6.625, 4.722], [1.781, 8.539, 8.097], [9.181, 6.697, 2.151], [9.377, 11.367, 8.374]], "P": [[8.325, 0.743, 0.308], [3.871, 3.711, 4.719], [6.474, 10.85, 5.273], [6.538, 1.453, 9.768], [1.04, 6.537, 0.113], [7.505, 8.357, 9.155], [1.285, 3.701, 0.177], [6.332, 4.126, 8.734], [0.941, 3.27, 4.648], [1.486, 6.782, 2.9]], "Si": [[2.859, 1.64, 0.952], [1.484, 1.124, 6.911], [3.359, 7.864, 11.044], [9.65, 6.721, 7.989], [1.517, 9.564, 9.315], [4.517, 9.27, 1.943], [10.968, 11.32, 8.667], [10.121, 3.047, 0.732], [8.106, 6.265, 5.453], [5.139, 6.721, 8.822], [2.402, 11.212, 3.106], [3.974, 0.843, 5.525], [5.653, 7.948, 4.564], [8.485, 5.351, 1.548], [5.568, 0.356, 0.744], [7.876, 11.065, 7.931], [8.937, 4.784, 10.204], [10.185, 7.089, 3.368], [6.274, 5.084, 3.613], [0.914, 7.826, 6.92], [3.5, 6.461, 6.186], [0.526, 9.148, 4.23], [1.667, 0.995, 9.616]]}}, "run_times": ["melt and quench on the learned potential PET-MAD-S 1.6 (with VASP's single points, to correct its pressure), 6 runs (97 to 104 atoms): 5,704 to 8,629 s each on 4 vCPUs (AMD EPYC, Intel Xeon).", "r²SCAN+rVV10 relaxation in VASP, 6 runs (97 to 104 atoms): 290 to 1,538 s each on 16 vCPUs (AMD EPYC, Intel Xeon).", "r²SCAN response to a field in VASP, 4 runs (97 to 104 atoms): 677 to 1,994 s each on 16 vCPUs (AMD EPYC, Intel Xeon).", "r²SCAN response to a field in VASP (again, by damped steps, as the Born charges had missed their sum rule), 2 runs (104 atoms): 1,597 to 2,429 s each on 16 vCPUs (AMD EPYC, Intel Xeon).", "r²SCAN+rVV10 force constants in VASP, 4 runs (97 to 104 atoms): 502 to 667 s each on 16 vCPUs (AMD EPYC, Intel Xeon).", "r²SCAN+rVV10 elastic constants in VASP, 6 runs (97 to 104 atoms): 798 to 1,339 s each on 16 vCPUs (AMD EPYC, Intel Xeon).", "HSE06 levels in VASP, 4 runs (97 to 104 atoms): 146 to 221 s each on 16 vCPUs (AMD EPYC, Intel Xeon).", "r²SCAN optical spectrum in VASP, 4 runs (97 to 104 atoms): 386 to 609 s each on 16 vCPUs (AMD EPYC)."]}